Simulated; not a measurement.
{"formula": "Au2InGe", "space_group": "Pmmn", "property": "relaxed structure and formation energy", "method": {"name": "r²SCAN", "program": "our DFT code", "known_error": "On alloys and other crystals with few anions or none in our tests, it missed measured formation enthalpies by 0.05 eV per atom and volumes by 1.5% on average. Its competing phases and elements may have used any of our builds. Put on one zero, their energies agreed within 0.13 meV per atom in nine of ten, but about one magnetic run in fifty ended in another state."}, "notes": ["A learned potential took the relaxation's first steps, and DFT finished it. No distortion of lower symmetry was looked for, except any that an order of spins or orbitals brings, so the crystal may be unstable against one.", "The values with spin–orbit coupling rest on a further run, with no atom moved. All the others leave it out. In our tests on six compounds, our DFT code and VASP differed by 0.01 eV per atom on average in the coupling's effect on the formation energy.", "The hull is built from a list of measured and predicted phases of these elements, in the same method. Most of those were relaxed by a learned potential and then loosely by DFT, which in a few left the potential's cell as it was.", "In our tests the cohesive energies of 22 transition metals missed by 0.4 eV per atom on average, and a compound carries its elements' errors in proportion.", "The states at the Fermi level are averaged over about 0.1 eV.", "The formation energy is relative to fcc Au, tetragonal In and diamond Ge.", "Our list of phases has no other structure of this formula, so none was compared."], "values": {"formation_energy_eV_per_atom": -0.096, "energy_above_hull_meV_per_atom": 44, "cohesive_energy_eV_per_atom": 3.38, "band_gap_eV": 0.0, "states_at_fermi_level_per_eV_per_atom": 0.29, "unenhanced_sommerfeld_coefficient_mJ_per_K2_per_mol_of_atoms": 0.68, "density_g_per_cm3": 11.64, "volume_Å3_per_atom": 20.74, "magnetic_order": "none", "formation_energy_with_spin_orbit_eV_per_atom": -0.111, "band_gap_with_spin_orbit_eV": 0.0, "states_at_fermi_level_with_spin_orbit_per_eV_per_atom": 0.29, "dimensions_of_bonding": 3, "is_polar": false, "nearest_neighbours_Å": {"Au–Ge": 2.67, "Au–In": 2.85}, "neighbours": {"Au": "3 Ge (1 at 2.67 and 2 at 2.70 Å), 2 Au at 2.82 and 2.83 Å and 3 In at 2.85 Å", "In": "6 Au at 2.85 Å", "Ge": "6 Au (2 at 2.67 and 4 at 2.70 Å) [distorted trigonal prism]"}, "shortest_distances_of_other_pairs_Å": {"In–In": 3.67, "In–Ge": 3.7, "Ge–Ge": 3.71}, "lowest_mixture_of_other_formulas": [{"formula": "Au10In3", "space_group": "P6_3/m", "share_of_atoms": 0.464, "formation_energy_eV_per_atom": -0.131, "structure_is_from": "the Materials Project"}, {"formula": "AuIn", "space_group": "Cmcm", "share_of_atoms": 0.286, "formation_energy_eV_per_atom": -0.28, "structure_is_from": "our own calculations"}, {"formula": "Ge", "share_of_atoms": 0.25}], "energy_above_that_mixture_meV_per_atom": 44}, "structure": {"origin_choice": 2, "cell": {"a": 4.114, "b": 5.653, "c": 7.136}, "sites": [["Au", "4e", 0.25, 0.0006, 0.2308], ["In", "2a", 0.25, 0.25, 0.5781], ["Ge", "2b", 0.25, 0.75, 0.9134]], "relaxed_in": "r²SCAN", "before_relaxation": {"source": "a calculated one from the Alexandria database", "space_group": "Pmmn", "origin_choice": 2, "cell": {"a": 4.236, "b": 5.676, "c": 7.2}, "sites": [["Au", "4e", 0.25, 0.0006, 0.2299], ["In", "2a", 0.25, 0.25, 0.5817], ["Ge", "2b", 0.25, 0.75, 0.9087]]}}, "notes_on_the_results": {"notes": ["The relaxed crystal is itself among the listed phases, one from Alexandria.", "No lower state came from starting with parallel spins."]}, "run_times": {"relaxation_and_ground_state": ["The learned potential PET-MAD, first guess at the structure, which DFT may not use (8 atoms): 18 s on 4 vCPUs (AMD EPYC).", "Our DFT code, r²SCAN single point, 5 runs (8 atoms): from 5 s (200 k-points, light settings) to 32 s (540 k-points) on 4 vCPUs, summing to 83 s.", "Our DFT code, r²SCAN relaxation, 2 runs (8 atoms): 37 s (224 k-points, 5 steps) and 40 s (540 k-points, 4 steps) on 4 vCPUs (Intel Xeon).", "Our DFT code, r²SCAN single point with band energies (8 atoms, 280 k-points, bands at 250 k-points): 15 s on 4 vCPUs (AMD EPYC 9R45).", "Our DFT code, r²SCAN single point with density of states (8 atoms, 120 k-points, 960-point k-mesh for the density of states): 13 s on 4 vCPUs (AMD EPYC 9R45).", "Our DFT code, r²SCAN+SOC single point with density of states (8 atoms, 120 k-points, 960-point k-mesh for the density of states): 94 s on 4 vCPUs (Intel Xeon 6975P-C).", "Together these used 20 vCPU-minutes."]}}